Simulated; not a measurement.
{"formula": "La3Ir2", "space_group": "R-3", "property": "surface energy and work function", "of": {"face": "(0 0 0 1)", "terminations": ["3 La, with 3 Ir at 0.37 Å beneath it as cut", "La, with 3 La at 1.28 Å beneath it as cut"]}, "method": {"name": "r²SCAN on a slab", "program": "dft", "known_error": "In our r²SCAN tests, work functions were 0.2 eV too low on average and up to 0.7 (37 faces of 16 crystals), and five elements' mean surface energies within 21% of measurement; compounds' are untested."}, "notes": ["The surface stress is rough: in our test on one face of a metal, it went from 0.8 to 1.9 N/m with the mesh and the thickness.", "The cut breaks 13.1 La–Ir (3.01 to 3.10 Å) and 10.2 La–La (3.45 to 3.78 Å) bonds per nm², for the two new faces together.", "The slab's two sides differ, so its energy and stress are their means, and any pair of numbers is in the order of the terminations.", "The slab is bare and stoichiometric. A learned potential (PET-OMat) chose its cut and starting positions, from which r²SCAN relaxed it, with its middle held. A reconstruction may have been missed, and no other thickness was tried.", "The values leave out spin–orbit coupling."], "caution": "Some of these results are doubtful; see the notes after them.", "values": {"mean_surface_energy_J_per_m2": 0.88, "work_function_eV": [2.72, 2.57], "mean_tensile_surface_stress_averaged_over_directions_N_per_m": 1.1, "outer_atoms_move_out_from_slab_middle_A": [{"La": -0.07}, {"La": 0.02}]}, "structure": {"cell": {"a": 8.914, "c": 17.447}, "sites": [["La", "3a", 0, 0, 0], ["La", "6c", 0, 0, 0.1977], ["La", "18f", 0.0127, 0.2661, 0.5931], ["Ir", "18f", 0.0168, 0.6162, 0.5717]], "relaxed_in": "r²SCAN", "starting_structure": "a calculated one from the Materials Project", "slab": {"atoms": 30, "thickness_A": 11.6, "surface_cell": {"a": 8.91, "b": 8.91, "gamma": 120.0}}}, "ground_state": {"method": "r²SCAN", "program": "dft", "energy_above_hull_meV_per_atom": 10, "magnetic_order": "none"}, "notes_on_the_results": {"notes": ["The slab loses the crystal's weak moments, of up to 0.02 μB, so its energy is counted from the crystal without them. A run can lose moments even where they would lower its energy, so a slab with moments may be lower.", "Another cut of this face gives 0.87 J/m²."]}, "run_times": {"this_property": ["The learned potential PET-OMat, first guess at the structure, which DFT may not use (15 atoms): 9 s on 4 vCPUs (AMD EPYC).", "The learned potential PET-OMat, screening and relaxations of candidate slabs, 3 runs (at most 96 atoms): from 44 s (1 face) to 4.8 min (15 faces) on 16 vCPUs, summing to 6.4 min.", "r²SCAN relaxation in a fixed cell, 3 runs (spin-polarised, cell with vacuum): from 2.5 min (30 atoms, 25 k-points, 6 steps) to 24 min (60 atoms, 15 k-points, 7 steps) on 16 vCPUs (AMD EPYC), summing to 31 min.", "r²SCAN relaxation in a fixed cell (75 atoms, 12 k-points, spin-polarised, cell with vacuum, 7 steps): 11 min on 32 vCPUs (AMD EPYC).", "r²SCAN single point, 10 runs: from 47 s (30 atoms, 49 k-points, cell with vacuum) to 21 min (75 atoms, 20 k-points, spin-polarised, cell with vacuum) on 16 vCPUs (AMD EPYC), summing to 65 min.", "Together these used 33 vCPU-hours.", "These runs were for 4 cuts of its faces together."]}}